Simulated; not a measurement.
{"formula": "Fe2PdO5", "space_group": "C2/c", "property": "effective masses", "method": {"name": "r²SCAN+U without spin–orbit coupling or phonons, as the bare bands' conductivity masses, averaged over each edge's carriers at 300 K", "program": "The DFT code and BoltzTraP2 26.3.1"}, "notes": ["A carrier's mass is the harmonic mean over directions.", "The distance to the next band is the least at one k-point, among the states within 0.1 eV of the edge.", "The moments are held in their order, which a real crystal may have lost at 300 K. Another order, even of nearly the same energy, can halve or double a heavy mass.", "These masses can depend strongly on the U, and with the same U two codes differed by a quarter in one of our tests. Real carriers in such a crystal may hop as small polarons, which are left out.", "The remaining notes are on the crystal's structure and ground state.", "In our tests on oxides, the gap in r²SCAN with a U missed measured ones by 0.5 eV on average, and was about as often too wide as too narrow.", "r²SCAN+U can choose the wrong magnetic order, or give one to a crystal that really has none."], "caution": "Some of these results are doubtful; see the notes after them.", "values": {"electron_mass_mₑ": 1.1, "electron_masses_by_direction_mₑ": {"along c": 0.86, "along b": 1.1, "normal to the bc plane": 1.5}, "electron_density_of_states_mass_mₑ": 1.1, "effective_density_of_conduction_states_at_300_K_per_cm3": 2.8e+19, "distance_to_the_next_conduction_band_of_its_spin_eV": 0.13, "hole_mass_mₑ": 3.4, "hole_masses_by_direction_mₑ": {"at 13° from c": 2.6, "along b": 3.3, "at 13° from the normal to the bc plane": 4.8}, "hole_density_of_states_mass_mₑ": 5.7, "effective_density_of_valence_states_at_300_K_per_cm3": 3.4e+20, "distance_to_the_next_valence_band_of_its_spin_eV": 0.0}, "structure": {"cell": {"a": 10.196, "b": 5.107, "c": 6.991, "beta": 111.29}, "sites": [["Fe", "8f", 0.1363, 0.4888, 0.2291], ["Pd", "4a", 0, 0, 0], ["O", "4e", 0, 0.8035, 0.25], ["O", "8f", 0.0824, 0.3408, 0.4529], ["O", "8f", 0.1876, 0.1559, 0.151]], "relaxed_in": "r²SCAN+U (U = 2.5 eV on Fe)", "starting_structure": "a calculated one from the Open Quantum Materials Database"}, "ground_state": {"method": "r²SCAN+U", "program": "dft", "energy_above_hull_meV_per_atom": 4, "magnetic_order": "antiferromagnetic"}, "notes_on_the_results": {"notes": ["The gap of these bands, 0.90 eV, is well under HSE06's, 1.91, but HSE06 can overstate the gaps of such compounds, so either may be the nearer.", "The magnetic cell is twice as large as the crystal's primitive cell. That folds the bands, so the next band can be the same one, brought from another wavevector."], "on_the_method": {"known_error": "We have no test on magnets or on bands as narrow as its holes', whose masses depend strongly on the functional and the U, and whose real carriers often hop as small polarons."}}, "run_times": {"this_property": ["r²SCAN+U single point with band energies, 7 runs (32 atoms, 120 k-points, spin-polarised): from 28 s (bands at 1 k-point) to 2.6 min (bands at 277 k-points) on 16 vCPUs (AMD EPYC), summing to 9.8 min.", "BoltzTraP2, band interpolation and Boltzmann transport (32 atoms, 16 bands, 564 irreducible k-points): 22 s on 4 vCPUs (Intel Xeon).", "Together these used 2.6 vCPU-hours."]}}